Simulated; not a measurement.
{"subject": "Diffusion of one W adatom on two layers of pseudomorphic Ag on Ru(0001)", "series": ["Adatoms on two layers of pseudomorphic Ag on Ru(0001), in which the adatom changes", "W adatoms on Ru(0001), with a pseudomorphic cap beneath them, in which the cap changes"], "substrate": "The cell has Ag₃₂Ru₄₈ and one adatom, in 10.79 × 10.79 Å at 60°, and is 24.0 Å high. It was cut from the hcp crystal (a = 2.697 Å in r²SCAN+rVV10, and r²SCAN+rVV10's c/a of 1.577), with close-packed rows along x, and its lowest 32 atoms are held. The added element's arrangement is a chosen model, begun on the sites that continue the metal's own stacking, and wasn't compared with others, such as mixed, clustered or misfitted ones. The clean slab was relaxed in each semilocal method, also from one random shake, which found nothing lower by over 0.02 eV. The lowest site's slab was also relaxed without its adatom. That found nothing lower in r²SCAN+rVV10 and PBEsol. It ended under that clean slab, by 0.51 eV in RPBE (with atoms moved by up to 1.3 Å). So there adsorption energies count from that reconstructed layer, which this cell's size may select, and whose arrangement the site may or may not share. The clean surface's other values, the changes from it and the names of places are of the first structure. No other reconstruction was tried, whatever the real face does.", "method": {"r²SCAN+rVV10": "Plane-wave PAW in the DFT code, with a cutoff of 450 eV (the middle of a smooth one), 3 × 3 k-points centred on Γ, Gaussian smearing of 0.15 eV extrapolated to zero, and a dipole correction. Spin is collinear, with a free moment. Each site and saddle is converged to 0.03 eV/Å on DFT's own forces, and each saddle's DFT curvature along its path is negative or nearly zero, unless a doubt says otherwise. Forces had an SCF tolerance of 1e-6 eV an atom, which is looser than the default. Each energy had the default, and the program's search for lower electronic states. Its search took in a site that another search had found, and that proved lower in this method.", "PBEsol": "Converged in the same way at its own lattice constant (-0.2%), with a cutoff of 420 eV. It had a search of its own, from r²SCAN+rVV10's paths. Its search took in a site that another search had found, and that proved lower in this method.", "RPBE": "Converged in the same way at its own lattice constant (+1.4%), with a cutoff of 420 eV. r²SCAN+rVV10's points didn't give its barriers, so it had a search of its own, from those paths.", "search": "The learned potential PET-MAD-S v1.6.0 and then PET-OMat-S v1.0.0, corrected to this case's 113 r²SCAN+rVV10 points, proposed the structures. From 6 unlike places it found 9 sites and traced 39 paths between sites, and 6 exchanges with one surface atom, of which DFT followed the lowest if it came within about 0.6 eV of the hops. Every energy here is DFT's, but which sites a saddle joins, and the stability of each point in other directions, rest on that corrected potential.", "left_out": "The energies have no zero-point or thermal part, and no spin–orbit coupling. The cell is neutral, and the surface has no defects but those named."}, "known_errors": ["No measurement on a strained, capped, alloyed or partly covered metal was compared. Against 87 measured barriers on flat faces, mostly of metals, r²SCAN+rVV10's median error is 26% (0.08 eV), more often too high than too low, which misses our mark of 20%. Between cases that share an adatom or a substrate and differ by over 0.1 eV, it has the right order in 169 of 186 pairs, with a mean error of 47% of the mean difference. The measurements have errors too, and those of different laboratories sometimes differ severalfold. On the 67 that all three have, the median errors are 25% in r²SCAN+rVV10, 26% in PBEsol and 19% in RPBE.", "Against 26 measured adsorption energies of metal atoms, nearly all on metals, r²SCAN+rVV10's median error is 26% (0.53 eV; always guessing the measured median gives 15%), and it binds too strongly in 21. That misses our mark of 10%.", "A harder search from other starts, begun on another potential, was made for 24 random cases of this sort. It changed none of 31 barriers by over 0.03 eV, and 2 more had a value in only one of the searches. Rearranged structures are only met by chance, and it met one over 0.1 eV below the usual search's lowest in 1 of those cases. In one its lowest site was 1.6 eV (20%) higher.", "In 15 random cases on flat metals, two more layers with a finer k-mesh and more vacuum changed barriers by a mean of 0.01 eV (2% of their mean size) and at most 0.03 eV, and adsorption energies by a mean of 0.04 eV (1% or less of their mean size) and at most 0.14 eV. In 1 case the larger cell gave no barrier. In one more the two cells' lowest sites were unlike structures, 2.8 eV apart.", "In 11 random cases on flat metals, a wider cell changed barriers by a mean of 0.01 eV (3% of their mean size) and at most 0.07 eV, and adsorption energies by a mean of 0.04 eV (1% of their mean size) and at most 0.11 eV. In one more the two cells' lowest sites were unlike structures, 1.1 eV apart."], "meanings": "An adsorption energy is from the clean slab and the free atom, and is negative where the atom binds. A barrier for hopping is the highest saddle on the lowest route that was found from the adatom's lowest site to a copy of it, less that site's energy. A structure counts as rearranged, and not as a site, if an atom of the slab has left its place, or if the adatom lies over 2 Å below where it would touch the slab from above (by covalent radii). In an exchange the adatom takes a surface atom's place, and that atom becomes the adatom. Its barrier also counts from the lowest site.", "doubts": ["Some of these results are doubtful; see the notes after them."], "energies_eV": {"barrier for hopping, in the easiest direction": {"r²SCAN+rVV10": 0.201, "PBEsol": 0.084}, "barrier for exchange with a surface atom": {"PBEsol": 0.03}, "adsorption energy": {"r²SCAN+rVV10": -2.642, "PBEsol": -2.856, "RPBE": -2.534}, "energy after an exchange, from the adatom's lowest site": {"r²SCAN+rVV10": -1.199}, "adsorption energy in the rearranged structure": {"r²SCAN+rVV10": -2.98}}, "not_found": ["The barrier for hopping in the easiest direction isn't given in RPBE, as RPBE's lowest route is at its top mostly a shift of the whole reconstructed layer, and not a move of the adatom. That route's top lies 0.14 eV above the site.", "The barrier for exchange with a surface atom isn't given in r²SCAN+rVV10, as its search missed a far lower route, which PBEsol's found.", "The barrier for exchange with a surface atom isn't given in RPBE, as its path climbs again after that saddle, on the corrected potential."], "agreement_between_methods": ["The barrier for hopping spans 0.117 eV among these 2 methods, or 82% of their mean size.", "The adsorption energy spans 0.322 eV among these 3 methods, or 12% of their mean size.", "They agree on the sign of each energy that more than one of them gives."], "routes_in_r²SCAN+rVV10": {"barrier for hopping, in the easiest direction": "Routes of this height span the whole plane. On the corrected potential one of them has 5 moves, of 0.3, 0.3, 0.6, 1.0 and 0.6 Å, and advances by (2.7, 0.0) Å. At its highest saddle it is mostly the surface's atoms that move."}, "sites_and_saddles_in_r²SCAN+rVV10": {"lowest site": {"nearest_neighbours_A": "1 Ag at 2.61, 1 Ag at 2.90, 1 Ag at 3.06, 2 Ag at 3.07", "height_over_the_clean_slab's_outermost_atom_A": 2.0, "most_displaced_atom_of_the_slab": "Ag, by 1.26 Å, with its neighbours 2 Ag at 2.76, 1 Ag at 2.78, 1 Ag at 2.82, 2 Ag at 2.83, 1 Ag at 3.06, 1 W at 3.28 Å", "adatom's_Hirshfeld_moment_muB": 3.96, "cell's_moment_muB": 4.53, "change_in_the_work_function_eV": -0.28, "atoms_around_the_adatom_A": "W 0.00 0.00 0.00; Ag 0.45 0.88 -2.41; Ag -1.12 -1.93 -1.86; Ag 1.54 -1.77 -1.97; Ag 2.90 0.37 -0.95; Ag -2.38 0.43 -1.89; Ag -1.17 2.72 -1.02; Ag 1.57 2.78 -0.73"}, "saddle of the hop": {"energy_over_the_lowest_site_eV": 0.201, "nearest_neighbours_A": "1 Ag at 2.70, 1 Ag at 2.78, 1 Ag at 2.86, 1 Ag at 2.96", "height_over_the_clean_slab's_outermost_atom_A": 2.16, "most_displaced_atom_of_the_slab": "Ag, by 0.78 Å", "adatom's_Bader_charge_e": 0.3, "adatom's_Hirshfeld_moment_muB": 4.19, "cell's_moment_muB": 4.58, "change_in_the_work_function_eV": -0.42, "adatom's_rough_share_of_the_motion_along_the_path": 0.14, "atoms_around_the_adatom_A": "W 0.00 0.00 0.00; Ag 1.14 0.36 -2.42; Ag -1.59 0.36 -2.26; Ag -0.24 -1.99 -2.05; Ag -0.23 2.60 -1.38; Ag 2.45 -1.98 -1.80; Ag -2.95 -2.01 -2.13; Ag 2.43 2.67 -2.14"}, "saddle of the exchange, whose barrier isn't given": {"nearest_neighbours_A": "1 Ag at 2.65, 1 Ag at 2.74, 1 Ag at 2.78, 1 Ag at 3.10", "height_over_the_clean_slab's_outermost_atom_A": 2.06, "most_displaced_atom_of_the_slab": "Ag, by 1.82 Å, with its neighbours 1 Ag at 2.71, 1 Ag at 2.73, 1 W at 2.74, 1 Ag at 2.74, 1 Ag at 2.77 Å", "adatom's_Bader_charge_e": 0.34, "adatom's_Hirshfeld_moment_muB": 3.95, "cell's_moment_muB": 4.52, "change_in_the_work_function_eV": -0.29, "adatom's_rough_share_of_the_motion_along_the_path": 0.32, "atoms_around_the_adatom_A": "W 0.00 0.00 0.00; Ag 1.17 -0.15 -2.37; Ag -0.41 2.69 -0.35; Ag -1.74 -0.09 -2.17; Ag 2.17 2.01 -0.92; Ag -0.35 -2.54 -1.92; Ag -2.98 2.06 -0.95; Ag 3.62 -0.40 -1.08; Ag 2.34 -2.66 -2.08"}, "end of the exchange": {"energy_over_the_lowest_site_eV": -1.199, "place": "in the place of the atom that it pushed out", "nearest_neighbours_A": "1 Ag at 2.64, 2 Ag at 2.67, 5 Ag at 2.73, 2 Ag at 2.80", "height_over_the_clean_slab's_outermost_atom_A": -0.34, "most_displaced_atom_of_the_slab": "Ag, by 2.33 Å, with its neighbours 1 W at 2.64, 2 Ag at 2.85 Å", "adatom's_Bader_charge_e": 0.72, "adatom's_Hirshfeld_moment_muB": 1.17, "cell's_moment_muB": 1.59, "change_in_the_work_function_eV": -0.29, "atoms_around_the_adatom_A": "W 0.00 0.00 0.00; Ag 0.83 -0.48 2.46; Ag -1.30 2.31 0.35; Ag -2.65 -0.03 0.35; Ag 0.01 1.57 -2.23; Ag -1.35 -0.80 -2.23; Ag 1.36 -0.79 -2.23; Ag 1.36 -2.34 0.37; Ag 2.71 -0.01 0.37; Ag 1.32 2.22 1.07; Ag -1.26 -2.26 1.07; Ag 2.69 1.55 -2.12; Ag 0.00 -3.11 -2.13; Ag -2.69 1.55 -2.16"}, "other site 1": {"energy_over_the_lowest_site_eV": 0.012, "nearest_neighbours_A": "1 Ag at 2.72, 2 Ag at 2.82, 2 Ag at 2.96", "height_over_the_clean_slab's_outermost_atom_A": 2.11, "most_displaced_atom_of_the_slab": "Ag, by 1.30 Å, with its neighbours 2 Ag at 2.82, 1 Ag at 2.83, 2 Ag at 2.85, 1 Ag at 2.87, 1 Ag at 2.88, 1 Ag at 2.90, 1 Ag at 2.98, 1 Ag at 3.06, 1 Ag at 3.11 Å", "adatom's_Bader_charge_e": 0.31, "adatom's_Hirshfeld_moment_muB": 4.02, "cell's_moment_muB": 4.56, "change_in_the_work_function_eV": -0.35, "atoms_around_the_adatom_A": "W 0.00 0.00 0.00; Ag 1.15 -0.66 -2.38; Ag -0.15 1.76 -2.20; Ag -1.60 -0.75 -2.20; Ag -0.12 -2.80 -0.95; Ag 2.36 1.50 -0.95; Ag -3.00 1.73 -2.10"}, "other site 2": {"energy_over_the_lowest_site_eV": 0.167, "nearest_neighbours_A": "1 Ag at 2.67, 2 Ag at 2.85, 2 Ag at 3.07", "height_over_the_clean_slab's_outermost_atom_A": 2.12, "most_displaced_atom_of_the_slab": "Ag, by 0.83 Å", "adatom's_Bader_charge_e": 0.31, "adatom's_Hirshfeld_moment_muB": 4.11, "cell's_moment_muB": 4.58, "change_in_the_work_function_eV": -0.38, "atoms_around_the_adatom_A": "W 0.00 0.00 0.00; Ag -0.90 -0.52 -2.46; Ag 1.83 -0.51 -2.12; Ag 0.47 1.84 -2.12; Ag 0.47 -2.74 -1.30; Ag -2.14 1.78 -1.30; Ag -2.18 -2.83 -2.09; Ag -3.54 -0.48 -2.09"}, "other site 3": {"energy_over_the_lowest_site_eV": 0.174, "nearest_neighbours_A": "1 Ag at 2.66, 1 Ag at 2.85, 1 Ag at 2.86, 2 Ag at 3.06", "height_over_the_clean_slab's_outermost_atom_A": 2.14, "most_displaced_atom_of_the_slab": "Ag, by 0.84 Å", "adatom's_Bader_charge_e": 0.31, "adatom's_Hirshfeld_moment_muB": 4.11, "cell's_moment_muB": 4.58, "change_in_the_work_function_eV": -0.38, "atoms_around_the_adatom_A": "W 0.00 0.00 0.00; Ag 0.86 0.49 -2.47; Ag -1.87 0.48 -2.11; Ag -0.51 -1.86 -2.11; Ag -0.51 2.72 -1.30; Ag 2.10 -1.80 -1.30; Ag 2.14 2.80 -2.11; Ag 3.50 0.45 -2.11"}, "rearranged structure": {"energy_over_the_lowest_site_eV": -0.338, "nearest_neighbours_A": "1 Ag at 2.69, 2 Ag at 2.82, 2 Ag at 2.85, 2 Ag at 3.04", "height_over_the_clean_slab's_outermost_atom_A": 1.41, "most_displaced_atom_of_the_slab": "Ag, by 1.75 Å, with its neighbours 1 Ag at 2.64, 2 Ag at 2.65, 1 W at 2.69, 2 Ag at 2.69, 1 Ag at 2.81, 2 Ag at 2.97 Å", "adatom's_Bader_charge_e": 0.42, "adatom's_Hirshfeld_moment_muB": 3.57, "cell's_moment_muB": 4.43, "change_in_the_work_function_eV": -0.22, "atoms_around_the_adatom_A": "W 0.00 0.00 0.00; Ag 0.00 -1.91 -1.89; Ag 1.34 2.10 -1.32; Ag -1.34 2.10 -1.32; Ag -2.46 -0.33 -1.40; Ag 2.46 -0.33 -1.40; Ag 1.55 -2.61 0.14; Ag -1.56 -2.61 0.14; Ag 0.00 1.31 -3.82"}}, "in_the_other_searches": {"PBEsol": {"lowest site": {"nearest_neighbours_A": "1 Ag at 2.54, 1 Ag at 2.84, 1 Ag at 2.95, 1 Ag at 2.99, 1 Ag at 3.00", "size_of_the_adatom's_moment_muB": 3.37}, "saddle of the easiest hop": {"nearest_neighbours_A": "1 Ag at 2.58, 1 Ag at 2.79, 1 Ag at 2.80, 1 Ag at 2.98, 1 Ag at 3.02", "size_of_the_adatom's_moment_muB": 3.57}}, "RPBE": {"lowest site": {"nearest_neighbours_A": "1 Ag at 2.79, 2 Ag at 2.82, 2 Ag at 2.99, 1 Ag at 3.29", "size_of_the_adatom's_moment_muB": 3.73}, "saddle of the easiest hop": {"nearest_neighbours_A": "1 Ag at 2.80, 1 Ag at 2.81, 1 Ag at 2.82, 1 Ag at 2.99, 1 Ag at 3.06, 1 Ag at 3.10", "size_of_the_adatom's_moment_muB": 3.73}}}, "clean_surface": {"work_function_eV": {"r²SCAN+rVV10": 4.69, "PBEsol": 4.76, "RPBE": 4.45}, "top_layer's_d_band_centre_from_the_Fermi_level_eV": {"r²SCAN+rVV10": {"Ag": -4.66}}}, "free_atom": {"moment_muB": {"r²SCAN+rVV10": 6.0, "PBEsol": 6.0, "RPBE": 6.0}, "note": "Each is that method's lowest state, while the real atom has 4 unpaired electrons (by ASE's table)."}, "notes_on_the_results": {"doubts": ["In RPBE another search's lowest site relaxed into a rearranged structure, 0.11 eV under its own. So its barriers are those of a metastable adatom.", "The search in RPBE ended with a site or path that DFT hadn't converged and that might change a barrier.", "RPBE converged on a lower minimum than the one given, which the search's last paths don't include, so it may have missed a lower site.", "The search met a structure in which the atom has gone beneath the surface, or displaced or reacted with its atoms, and which is 0.34 eV lower in r²SCAN+rVV10, 2.21 eV lower in PBEsol and 1.80 eV lower in RPBE. So any barriers are those of a metastable adatom, and the barrier to that structure, which wasn't calculated, may be lower.", "In r²SCAN+rVV10, PBEsol and RPBE a path between sites that is lower than the hop leads down into a rearranged structure, on the corrected potential. It wasn't counted as a hop, so the atom may well sink or react before it hops, and no rates are given.", "The separate search in PBEsol gave a lower barrier for hopping in the easiest direction. Its saddle isn't quite r²SCAN+rVV10's, so the difference may be a missed path's, and not the functional's.", "At the lowest site one of the slab's atoms has moved by 1.3 Å, so the adatom is partly embedded or the surface has buckled under it.", "At the saddle of the exchange an atom far from the adatom has moved by 1.2 Å, so its energy probably depends on the cell's size."]}, "run_times": ["r²SCAN+rVV10 relaxation of a bulk metal in the DFT code (2 atoms): 12 s on 8 vCPUs (AMD EPYC).", "r²SCAN+rVV10 relaxation of a clean slab (80 atoms): 491 s on 16 vCPUs (AMD EPYC).", "search for sites and paths on the learned potential PET-MAD-S v1.6.0 (81 atoms): 467 s on 8 vCPUs (AMD EPYC).", "r²SCAN+rVV10 single points that steer the search in the DFT code, 28 runs (81 atoms): 16 to 38 s each on one H100.", "search for sites and paths on the learned potential PET-OMat-S v1.0.0, corrected to the DFT points so far, 32 runs (81 atoms): 218 to 2,473 s each on 8 vCPUs (AMD EPYC, Intel Xeon).", "r²SCAN+rVV10 points that settle a minimum, and its search for lower states, in the DFT code, 9 runs (81 atoms): 35 to 102 s each on one H100.", "r²SCAN+rVV10 points that settle a saddle, and its search for lower states, in the DFT code, 13 runs (81 atoms): 44 to 105 s each on one H100.", "r²SCAN+rVV10 single point of a clean slab, with the search for lower states, in the DFT code (80 atoms): 722 s on 16 vCPUs (AMD EPYC).", "r²SCAN+rVV10 states of a free atom in the DFT code (1 atoms): 31 s on 8 vCPUs (AMD EPYC).", "PBEsol relaxation of a bulk metal in the DFT code (2 atoms): 8 s on 8 vCPUs (AMD EPYC).", "PBEsol relaxation of a clean slab, 2 runs (80 atoms): 27 to 258 s each on 16 vCPUs (AMD EPYC).", "PBEsol single point of a clean slab, with the search for lower states, in the DFT code (80 atoms): 437 s on 16 vCPUs (AMD EPYC).", "PBEsol states of a free atom in the DFT code (1 atoms): 13 s on 8 vCPUs (AMD EPYC).", "PBEsol points that settle a minimum, and its search for lower states, in the DFT code, 14 runs (81 atoms): 30 to 88 s each on one H100.", "PBEsol points that settle a saddle, and its search for lower states, in the DFT code, 14 runs (81 atoms): 33 to 79 s each on one H100.", "PBEsol single points that steer the search in the DFT code, 17 runs (81 atoms): 13 to 24 s each on one H100.", "RPBE relaxation of a bulk metal in the DFT code (2 atoms): 8 s on 8 vCPUs (AMD EPYC).", "RPBE relaxation of a clean slab, 2 runs (80 atoms): 24 to 247 s each on 16 vCPUs (AMD EPYC).", "RPBE single point of a clean slab, with the search for lower states, in the DFT code (80 atoms): 460 s on 16 vCPUs (AMD EPYC).", "RPBE states of a free atom in the DFT code (1 atoms): 13 s on 8 vCPUs (AMD EPYC).", "RPBE points that settle a minimum, and its search for lower states, in the DFT code, 18 runs (81 atoms): 29 to 117 s each on one H100.", "RPBE points that settle a saddle, and its search for lower states, in the DFT code, 42 runs (81 atoms): 31 to 102 s each on one H100.", "RPBE single points that steer the search in the DFT code, 45 runs (81 atoms): 11 to 28 s each on one H100.", "search for sites and paths on the learned potential PET-OMat-S v1.0.0, corrected to the DFT points so far, 17 runs (81 atoms): 482 to 5,161 s each on 16 vCPUs (AMD EPYC, Intel Xeon).", "r²SCAN+rVV10 relaxation of a clean slab (80 atoms): 20 s on one H100.", "r²SCAN+rVV10 single point of a clean slab, with the search for lower states, in the DFT code (80 atoms): 36 s on one H100.", "PBEsol relaxation of a clean slab (80 atoms): 17 s on one H100.", "PBEsol single point of a clean slab, with the search for lower states, in the DFT code (80 atoms): 20 s on one H100.", "RPBE relaxation of a clean slab (80 atoms): 13 s on one H100.", "RPBE single point of a clean slab, with the search for lower states, in the DFT code (80 atoms): 25 s on one H100."]}